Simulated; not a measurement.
{"formula": "BeZnSi2As4", "space_group": "I-4", "property": "point defect", "of": {"defect": "Be vacancy"}, "method": {"name": "r²SCAN supercell at one k-point, searched from several starting structures in PBEsol, corrected for its size, and set against HSE06's band edges", "program": "VASP 6.6.1, with our DFT code for the band edges and the permittivity, and pydefect 0.10.1 for the correction", "known_error": "This sort of defect wasn't checked systematically, but donors' levels deeper than 0.1 eV were 0.4 eV from measured ones on average, and anion vacancies' 0.6 eV; formation energies were 0.5 eV off for Schottky and Frenkel pairs, nearly all in halides, and a like calculation of neutral oxygen vacancies was 0.8 eV off."}, "notes": ["Charges from +2 to −2 were calculated, in a supercell of 48 atoms whose images lie 10.2 Å apart. There, at one mean-value k-point, away from Γ, VASP relaxed 16 defect structures with PBEsol, and then, with r²SCAN, the best at each charge that the defect held. A relaxation stops, often at its first step in the second functional, once it is predicted to gain under 4 meV more in the first or 8 meV in the second, and that gain is counted. One that runs out of steps may have up to 50 meV left. The size correction (after Kumagai and Oba) uses a static permittivity of 11.5 to 11.7 by axis.", "At a charge of 0 or above, the vacancy's holes can bond the anions around it in many ways. So further starting structures brought those anions together, or moved one towards the empty site. The most promising new structures, if any, were also relaxed in r²SCAN, and count where it finds them clearly lower. A still lower one isn't ruled out.", "The remaining notes are on the crystal's structure and ground state.", "The gap in r²SCAN is typically 20 to 30% too narrow, by our tests."], "caution": "Some of these results are doubtful; see the notes after them.", "values": {"host_band_gap_eV": 1.76, "stable_charges": [0, -1, -2], "transition_levels": [{"charges": "0/-1", "above_valence_band_eV": 0.22, "below_conduction_band_eV": 1.54, "kind": "probably a shallow acceptor"}, {"charges": "-1/-2", "above_valence_band_eV": 0.52, "below_conduction_band_eV": 1.25}], "formation_energy_with_fermi_level_at_valence_band_top_eV": {"+2": 2.48, "0": 2.09, "-1": 2.31, "-2": 2.82}, "formation_energy_with_fermi_level_in_mid_gap_eV": 1.06, "growth_for_these_energies": {"favours_the_defect": "most", "chemical_potentials_from_elements_at_0_K_eV": {"Be": -0.84}, "in_equilibrium_with": ["the phases into which the crystal would decompose, in its place", "solid BeSiAs₂ from the Materials Project", "solid SiAs₂ from the Materials Project"]}, "opposite_growth": {"chemical_potentials_from_elements_at_0_K_eV": {"Be": -0.07}, "in_equilibrium_with": ["the phases into which the crystal would decompose, in its place", "elemental Zn", "solid BeSiAs₂ from the Materials Project", "solid ZnSiAs₂ from the Materials Project"], "adds_to_formation_energy_eV": 0.78}, "unpaired_electrons": {"0": 0, "-1": 1, "-2": 0}}, "structure": {"cell": {"a": 5.464, "c": 10.814}, "sites": [["Be", "2a", 0, 0, 0], ["Zn", "2c", 0, 0.5, 0.25], ["Si", "2b", 0, 0, 0.5], ["Si", "2d", 0, 0.5, 0.75], ["As", "8g", 0.2374, 0.248, 0.8802]], "relaxed_in": "r²SCAN", "starting_structure": "a calculated one from the Open Quantum Materials Database"}, "ground_state": {"method": "r²SCAN", "program": "our DFT code", "energy_above_hull_meV_per_atom": 10, "magnetic_order": "none"}, "notes_on_the_results": {"notes": ["Aligned by the mean electrostatic potential, HSE06's valence-band top lies 0.23 eV below r²SCAN's, and its conduction-band bottom 0.12 eV above r²SCAN's, whose gap is 1.42 eV with the supercell's settings. Unless it is said below, a deep level stays put while those edges move, so its depth changes by that edge's shift.", "No positive state was found to be stable in the gap (though the crossing (+2/0) lies only 0.20 eV inside the valence band). At a charge of 0 and −1 the hole has a wide orbital made of the band's own states, so that hole's energy is counted from the valence-band top, and moves with it from r²SCAN to HSE06.", "At a charge of −2, its 4 nearest As (at first 2.28 Å away) move about 0.1 Å inwards. At a charge of −1, with one unpaired electron, its 4 nearest As (at first 2.28 Å away) move about 0.1 Å inwards. At a charge of 0, its 4 nearest As (at first 2.28 Å away) move about 0.1 Å inwards.", "At a charge of +2 it or the atoms near it can rearrange, but the best such structure that was found misses being stable by 0.39 eV where it comes nearest: one As atom nearby moves 2.1 Å, into the empty site, and then has 3 As at 2.46 to 2.50 Å.", "These energies put the crystal 10 meV per atom above its competing phases of other formulas, which is within the functional's error, so it is taken as level with them, which narrows the chemical potentials' range or fixes them.", "The following capture's numbers are only for information, and aren't settled, since a carrier has a wide orbital, which so small a cell confines. At a charge of −1 the defect can capture an electron from the conduction-band bottom, which frees 1.25 eV. The atoms then move, by 1.0 amu^½ Å in mass-weighted distance, and give 0.11 eV to phonons, so the emission peaks at 1.13 eV. Of that relaxation, 0.03 eV is the correction for the cell's size, mostly for the ions' polarisation beyond it. The motion and its forces are only those within the cell. They relax too little within the cell for the phonons' energy to be told from noise, but by a classical estimate the band is 0.18 eV wide at half its height at 300 K. As it came, that energy is 36 meV, for a Huang–Rhys factor of 3.1, which is only for information. The two states' parabolas cross 2.9 eV up, which is the classical barrier to capture without light. Any error in HSE06's gap passes into these energies.", "With the Fermi level at the valence-band top, the formation energy is 2.66 eV at a charge of +1. By these runs that charge is never stable, and in a larger cell the defect may not keep it.", "With the Fermi level less than 0.35 eV below the conduction-band bottom its energy is below zero, so it would form until it had pushed the Fermi level back.", "The level (0/−1) is probably shallow, since nearly all of its depth is the correction for the cell's size. Only the nearest neighbours are listed, so longer bonds may be left out."]}, "run_times": {"this_property": ["Our DFT code, r²SCAN single point (8 atoms, 75 k-points): 8 s on 4 vCPUs (AMD EPYC).", "Our DFT code, HSE06 single point with band energies (8 atoms, 5×5×5 k-mesh, bands at 4 k-points): 80 s on 16 vCPUs (AMD EPYC).", "Our DFT code, r²SCAN single point with band energies (8 atoms, 128 k-points, bands at 4 k-points): 11 s on 4 vCPUs (AMD EPYC).", "Our DFT code, r²SCAN DFPT Γ-point phonons, permittivity and Born charges with their ground state (8 atoms, 128 k-points, 432-point k-mesh for the density and further k-points of its own for the field's response): 55 s on 16 vCPUs (AMD EPYC).", "pydefect, finite-size charge corrections, 16 runs: 2 to 3 s each on 4 vCPUs (AMD EPYC), summing to 40 s.", "Its runs, timed or not, include those on the perfect crystal, and any on an element, but not those behind its hull of competing phases."]}}